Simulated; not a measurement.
{"formula": "MgMnGa", "space_group": "P2_1/m", "property": "electric field gradients and quadrupole couplings", "method": {"name": "r²SCAN", "program": "dft", "known_error": "In our tests on 74 crystals, none a known magnet or with a U, 83 quadrupole couplings lay typically 10% from the measured ones, but small ones can be far off, and in four salts with nearly degenerate d orbitals Fe's Mössbauer splittings were mostly 1.6 to 3 times too large."}, "notes": ["The gradients are for atoms at rest. Vzz is the tensor's principal value of largest size. A coupling is the size of eQVzz/h, for the isotope's tabulated quadrupole moment Q (Stone, IAEA, INDC(NDS)-0833, 2021).", "The gradients are those of the magnetic state, whose order, uneven filling of the orbitals or slight distortion can give a site a gradient or an asymmetry that the structure's symmetry forbids. Where it makes a site's atoms differ, the largest is given. An NQR line leaves out the hyperfine field of that order, which would split it.", "The remaining notes are on the crystal's structure and ground state.", "r²SCAN can give a metal moments that are too large, or that the real one lacks, and can choose the wrong order.", "r²SCAN's large moments on Mn made several metals' volumes over 5% too large in our tests."], "caution": "Some of these results are doubtful; see the notes after them.", "structure": {"cell": {"a": 3.211, "b": 4.326, "c": 7.42, "beta": 91.08}, "sites": [["Mg", "2e", 0.2478, 0.25, 0.1263], ["Mn", "2e", 0.7277, 0.25, 0.4617], ["Ga", "2e", 0.2331, 0.25, 0.7458]], "relaxed_in": "r²SCAN", "starting_structure": "a calculated one from the Alexandria database"}, "values": {"sites": {"Mg": {"Vzz_1e21_V_per_m2": -0.44, "asymmetry": 0.35, "isotope": "25Mg", "quadrupole_coupling_size_MHz": 2.09, "highest_NQR_line_MHz": 0.614}, "Mn": {"Vzz_1e21_V_per_m2": 2.31, "asymmetry": 0.56, "isotope": "55Mn", "quadrupole_coupling_size_MHz": 18.4, "highest_NQR_line_MHz": 5.24}, "Ga": {"Vzz_1e21_V_per_m2": 8.91, "asymmetry": 0.19, "Vzz_axis": "along a", "isotope": "69Ga", "quadrupole_coupling_size_MHz": 36.8, "highest_NQR_line_MHz": 18.5}}}, "ground_state": {"method": "r²SCAN", "program": "dft", "energy_above_hull_meV_per_atom": 24, "magnetic_order": "antiferromagnetic"}, "notes_on_the_results": {"notes": ["By Löwdin's projections, Ga's p orbital along the axis of Vzz holds 0.86 electrons, and the two across it 1.23 each on average. These counts move charge from anions to cations, so they compare only between sites with like neighbours, and to about 0.03 electron. In our tests such counts followed large changes of a gradient, but not always those of about 10%.", "At Mg and Mn, a coarser mesh of k-points may change the gradient by up to a quarter, or by 0.04 × 10²¹ V/m² where it is small.", "The remaining notes are on the crystal's structure and ground state.", "The crystal's relaxation began in space group P4/nmm with 6 atoms in the primitive cell, and didn't keep that symmetry.", "The crystal lies 24 meV per atom above another structure of this formula, one from our own calculations in space group Imma.", "The pattern of the opposed spins is in doubt, since the order that was lowest in rougher runs seems to lack a change of structure by which the ground state gained.", "Against the structure on which the magnetic orders were first compared, the lowest one's relaxation strains the crystal by up to 17.2% and shifts atoms by up to 0.30 Å."]}, "run_times": {"this_property": ["r²SCAN single point with electric field gradients, 2 runs (12 atoms, spin-polarised): 25 s (420 k-points) and 48 s (960 k-points) on 16 vCPUs (AMD EPYC).", "r²SCAN single point (12 atoms, 420 k-points, spin-polarised): 37 s on 16 vCPUs (AMD EPYC).", "Together these used 29 vCPU-minutes."]}}